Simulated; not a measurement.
{"formula": "Ti2GaN", "space_group": "P6_3/mmc", "property": "relaxed structure and ground state", "method": {"name": "optB88-vdW", "program": "VASP 6.6.1", "in_general": "The crystal is relaxed with density functional theory in VASP, a plane-wave PAW code, using optB88-vdW, a nonlocal van der Waals functional, with spin. DFT starts from a learned potential's guess (PET-MAD or PET-OMat) where that lies near the starting structure, and from the starting structure too where the guess goes far. A few collinear magnetic orders are tried wherever a moment survives, and the relaxation keeps the starting symmetry unless such an order lowers it. All this is at 0 K, for perfectly ordered crystals, without zero-point energy, spin–orbit coupling or a Hubbard U. VASP gives the energies, forces and stresses, and our own optimiser moves the atoms and the cell, with the stress corrected for the finite cutoff."}, "values": {"volume_Å3_per_atom": 13.04, "density_g_per_cm3": 5.71, "formation_energy_eV_per_atom": -1.309, "band_gap_eV": 0.0, "magnetic_order": "none"}, "structure": {"cell": {"a": 3.014, "c": 13.259}, "sites": [["Ti", "4f", "1/3", "2/3", 0.5867], ["Ga", "2c", "1/3", "2/3", 0.25], ["N", "2a", 0, 0, 0]], "relaxed_in": "optB88-vdW", "starting_structure": "a calculated one from the Materials Project", "before_relaxation": {"space_group": "P6_3/mmc", "cell": {"a": 3.001, "c": 13.27}, "sites": [["Ti", "4f", "1/3", "2/3", 0.5872], ["Ga", "2c", "1/3", "2/3", 0.25], ["N", "2a", 0, 0, 0]]}}, "notes_on_the_results": {"notes": ["Relaxed Ti₂GaN: space group P6_3/mmc, 8 atoms in the primitive cell, 13.04 Å³ per atom, 5.71 g/cm³", "Neighbours: Ti has 3 N at 2.09 Å, 3 Ga at 2.78 Å and 9 Ti (3 at 2.88 and 6 at 3.01 Å). Ga has 6 Ti at 2.78 Å and 6 Ga at 3.01 Å [anticuboctahedron]. N has 6 Ti at 2.09 Å [NTi₆ octahedron].", "Formation energy: −1.309 eV per atom, from hcp Ti (space group P6_3/mmc), α-Ga (space group Cmce) and N₂ molecules.", "Magnetism: no moments. No lower state came from starting with parallel spins.", "Band gap (optB88-vdW): none, so it is a metal. The density of states at the Fermi level, averaged over about 0.1 eV, is 0.43 per eV per atom."]}, "run_times": {"this_calculation": ["VASP, optB88-vdW single point, 4 runs (8 atoms): from 37 s (363 k-points, light settings) to 53 s (507 k-points) on 16 vCPUs (AMD EPYC), summing to 3.0 min.", "The learned potential PET-OMat, finite-difference Hessian to precondition DFT's relaxation, 2 runs (8 atoms): 10 to 15 s each on 4 vCPUs (Intel Xeon).", "VASP, optB88-vdW relaxation, 2 runs (8 atoms): 2.0 min (300 k-points, 4 steps) and 3.1 min (507 k-points, 3 steps) on 16 vCPUs (AMD EPYC).", "VASP, optB88-vdW single point with band energies (8 atoms, 507 k-points, bands at 114 k-points): 1.9 min on 16 vCPUs (Intel Xeon).", "Together these used 2.7 vCPU-hours."]}}